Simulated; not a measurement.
{"formula": "LiNi2Sn", "space_group": "Fm-3m", "property": "electron–phonon coupling and superconductivity", "method": {"name": "Harmonic phonons and their coupling to the electrons by linear response in PBEsol, with spin–orbit coupling, and then the isotropic Eliashberg equations, with an assumed μ* of 0.13, the conventional value (arXiv:cond-mat/9604124), which we take at the phonons' root mean square energy", "program": "dft", "known_error": "In our tests on 11 heavy superconductors it gave 0.4 to 3.4 times the measured transition temperatures, and typically 0.8 times."}, "notes": ["The mesh of phonons stands for a supercell 17 Å wide. The electrons' smearing of 0.4 eV, with which the phonons were calculated, can hide a weak charge-density wave. For the sums over the Fermi surface, the phonons and their coupling were interpolated onto a much denser mesh.", "A transition temperature of zero means that none was found down to 0.1 K.", "It's in PBEsol since we don't run r²SCAN's linear response with spin–orbit coupling."], "caution": "Some of these results are doubtful; see the notes after them.", "structure": {"cell": {"a": 5.942}, "sites": [["Li", "4a", 0, 0, 0], ["Ni", "8c", 0.25, 0.25, 0.25], ["Sn", "4b", 0.5, 0.5, 0.5]], "relaxed_in": "r²SCAN", "starting_structure": "a measured one from the Crystallography Open Database"}, "values": {"electron_phonon_coupling_lambda": 0.33, "lambda_by_the_element_that_moves": {"Li": 0.02, "Ni": 0.19, "Sn": 0.12}, "three_lowest_branches_share_of_lambda_percent": 69, "most_strongly_coupled_share_of_the_zone_that_gives_half_of_lambda_percent": 33, "superconducting_temperature_K": 0.0, "superconducting_temperature_at_other_mu_star_K": {"0.10": 0, "0.16": 0}, "superconducting_temperature_anisotropic_K": 0.0, "sommerfeld_coefficient_with_phonon_enhancement_mJ_per_K2_per_mol_of_formula_units": 7.2, "states_of_both_spins_at_fermi_level_per_eV_per_atom": 0.58, "plasma_energy_eV": 6.4, "root_mean_square_fermi_speed_1e6_m_per_s": 0.59, "coupling_weighted_logarithmic_mean_phonon_energy_meV": 8.9, "coupling_weighted_root_mean_square_phonon_energy_meV": 16, "lambda_times_mean_square_phonon_energy_meV2": 88, "phonon_energy_below_which_half_of_lambda_lies_meV": 9.7, "highest_phonon_energy_meV": 51}, "ground_state": {"method": "r²SCAN", "program": "dft", "energy_above_hull_meV_per_atom": 20, "magnetic_order": "none"}, "notes_on_the_results": {"notes": ["The values aren't for the structure given, but for the one to which it relaxes again in PBEsol without spin–orbit coupling, where its volume is 1.3% smaller.", "With an eighth of the points on the mesh for the Fermi surface, λ comes out 7% higher. That is usually mostly the coarser mesh's own error, and no error bar. The full mesh's density of states is within 3% of the converged one. There were 2 runs, in which the phonons' mesh, the k-points and the Fermi surface's mesh stood for supercells of the following widths. At 13, 38 and 100 Å, the softest phonons depended much on their interpolation, and λ was 0.34. The run at 17, 33 and 117 Å gave this result. Plainly interpolated, some phonons would be imaginary, and only their correction on a finer mesh of k-points makes them real, so λ is rougher than usual."]}, "run_times": {"this_property": ["PBEsol single point (4 atoms, 6×6×6 k-mesh): 3 s on 4 vCPUs (Intel Xeon).", "PBEsol relaxation, 2 runs (4 atoms): 7 s (9×9×9 k-mesh, 6 steps) and 11 s (16×16×16 k-mesh, 4 steps) on 4 vCPUs (Intel Xeon).", "PBEsol+SOC DFPT electron–phonon coupling with its ground state, Boltzmann resistivity and Eliashberg equations, 2 runs (4 atoms): 7.1 min (9×9×9 k-mesh, 3×3×3 q-mesh, 24×24×24 fine k- and q-mesh) and 15 min (8×8×8 k-mesh, 4×4×4 q-mesh, 28×28×28 fine k- and q-mesh) on 60 vCPUs (AMD EPYC).", "Together these used 22 vCPU-hours."]}}